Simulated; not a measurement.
{"formula": "Sr3OsO6", "space_group": "P-1", "property": "magnetic moments under pressure", "method": {"name": "r²SCAN, from cells of slightly less and more volume with the shape and atoms relaxed, at 0 K", "program": "dft", "known_error": "In our tests of r²SCAN on three strongly magnetic metals, the net moment's fall with pressure was within 12% of the measured one in two of them, but three times too small in YFe₂, and in 29 crystals whose d ln m/d ln V was 1 or more, another meta-GGA found no magnetic order in half, and typically differed by a factor of two in the rest."}, "notes": ["The values leave out spin–orbit coupling.", "The remaining notes are on the crystal's structure and ground state.", "Without a U, r²SCAN can turn an insulating oxide or halide with moments into a metal.", "The magnetic orders were compared without spin–orbit coupling, which is strong on Os, and can change which is lowest.", "r²SCAN can give a metal moments that are too large, or that the real one lacks, and can choose the wrong order."], "caution": "The crystal's structure or ground state is in some doubt; see the notes after the results.", "structure": {"cell": {"a": 5.825, "b": 5.846, "c": 5.914, "alpha": 90.05, "beta": 118.63, "gamma": 119.01}, "sites": [["Sr", "1a", 0, 0, 0], ["Sr", "2i", 0.4953, 0.2598, 0.7248], ["Os", "1g", 0, 0.5, 0.5], ["O", "2i", 0.0238, 0.7999, 0.362], ["O", "2i", 0.0687, 0.6798, 0.816], ["O", "2i", 0.4542, 0.6741, 0.6787]], "relaxed_in": "r²SCAN", "starting_structure": "a calculated one from the Open Quantum Materials Database"}, "values": {"log_moment_slope_with_log_volume": 0.16, "hydrostatic_bulk_modulus_GPa": 108}, "ground_state": {"method": "r²SCAN", "program": "dft", "energy_above_hull_meV_per_atom": 30, "magnetic_order": "antiferromagnetic"}, "notes_on_the_results": {"notes": ["With 2% less and more volume (steps of 0.02 in ln V), and the shape and atoms relaxed, in the same magnetic order, the pressure changes by +2.25 and −2.06 GPa, which is a bulk modulus of 108 GPa. Each 1% of volume changes a by 0.19%, b by 0.59% and c by 0.22%, and the angles too.", "The integral of the spin density's size, which is 0.20 μB per atom, changes by −0.31% when squeezed and by +0.35% when stretched, so d ln m/d ln V is 0.16.", "The remaining notes are on the crystal's structure and ground state.", "The crystal lies 30 meV per atom above another structure of this formula, one built by analogy with a form of Sr₃TeO₆, in space group P-1 too but with its atoms arranged differently.", "Spin–orbit coupling takes the ground state's density of states at the Fermi level from 0.20 to 0.01 per eV per atom."]}, "run_times": {"this_property": ["r²SCAN relaxation in a fixed cell, 11 runs (20 atoms, 288 k-points, spin-polarised): from 72 s to 2.9 min (both of those: 3 steps) on 16 vCPUs, summing to 19 min."]}}